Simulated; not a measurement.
{"material": "amorphous SiO₂/largely crystalline HfO₂ with an oxide layer of 75% La and 25% Dy", "family": "dipole layers between amorphous silica and largely crystalline hafnia", "design": {"dopant": "La", "codopant": "Dy", "share": 25}, "added_cations_1e14_per_cm2": {"Dy": 1.81, "La": 5.44}, "method": "Learned potentials made this structure. NEP89 quenched the two films, and PET-MAD relaxed them, and then, with every mass set to 25 u, melted the middle of the stack at 5000 K, held it at 3200 K for 4.5 ps, cooled it to 1400 K in 9 ps and then to 100 K, and relaxed it. r²SCAN in our DFT code at 500 eV (PAW, Γ point, dipole correction) then relaxed it for up to 12 steps, towards 0.12 eV/Å. Atoms tagged 0 stayed where the potentials put them, and those tagged 2 moved as one body. The undoped stacks' and crystalline oxides' values were calculated beforehand in our DFT code, with the same PAW files. A threshold shift is the vacuum step of a blank, which is the same stack with a layer of HfO₂, less this stack's. The learned potential is poor for open 4f shells, so it melted Y in place of Dy, and only the DFT relaxation tells the two apart. There Dy is trivalent, with its 4f electrons held in the core, so their levels are left out of the gap.", "check_against_measurements": "This method missed its check: for six elements, differences between mean shifts were 0.32 V off, where 0.25 was allowed and predicting no change gives 0.44. That supports a large change's direction, and not its size. The other quantities are unchecked. Measured with Dy alone, in other stacks: about −0.25 V from a 1 nm cap, of which an unknown share reached the interface (Van Elshocht et al., Journal of Vacuum Science and Technology B 27, 209, 2009).", "limits": "There is no silicon channel, gate metal or fixed charge, and the layer was put at the interface by hand. The potentials have no explicit long-range electrostatics. PET-MAD's energies favour large dipoles more than r²SCAN's do, so it probably exaggerates differences between layers. The slab's free faces can set its gap. The melt's height is fixed by an assumed volume for each oxide, which the added thickness mostly repeats.", "note": "This is one small glass. Its step scatters from glass to glass by 0.6 to 1.2 V, depending on the layer, so only the mean of many is a prediction. A state's shares are as our DFT code divides it among the atoms, and another division would give other shares.", "caution": "Some of these results are doubtful; see the notes after them.", "zero_of_the_shifts": "The blank only adds HfO₂ to HfO₂, which should shift nothing, yet its vacuum step lies 0.26 ± 0.05 V from that of the stack with no layer, for an unknown cause. So the zero of these shifts is unsure by about that much, and those from the blank were mostly more negative than the measured ones.", "threshold_shift_of_all_cells_V": {"mean": -0.62, "standard_error": 0.06, "cells": 127, "mean_from_the_stack_with_no_layer": -0.359}, "r2SCAN": {"vacuum_step_hafnia_less_silica_eV": -1.03, "slab_gap_eV": 4.25, "highest_filled_state_shares": {"O": 0.95, "Si": 0.03, "Hf": 0.0, "La": 0.02, "Dy": 0.0}, "lowest_empty_state_shares": {"O": 0.42, "Si": 0.02, "Hf": 0.17, "La": 0.38, "Dy": 0.01}, "threshold_shift_V": -0.63, "largest_force_left_eV_per_angstrom": 0.088, "dopants": {"Dy": {"effective_coordination_number": 5.33, "oxygen_bond_angstrom": 2.26, "share_of_its_oxygens_on_Si": 0.42, "share_of_its_oxygens_on_Hf": 0.67}, "La": {"effective_coordination_number": 4.62, "oxygen_bond_angstrom": 2.405, "share_of_its_oxygens_on_Si": 0.52, "share_of_its_oxygens_on_Hf": 0.52}}, "Si_O_Si_bridges": 41, "oxygens_on_one_Si": 14, "O_O_bonds": 0}, "structure_from_the_learned_potentials": {"cell_angstrom": [10.5, 10.5, 30.0], "elements": "O O O O O O Si O O O O Si O Si O O O O O O Si Si O O O Si O O Si Si O O Si O O O Si Si O O O Si O Si O Si O O O O O Si Si Si O O Si Si O Si O Si O Si O O O Si O O O Si O Hf Hf O O Hf O Hf Hf O O Hf O O Hf O O O O O Hf Hf Hf O O O O O O Hf O Hf O O O Hf O Hf O Hf Hf Hf O O Hf O O O O O O Hf O O O O O O O O Hf O O O Hf Hf O O Hf Hf O O La O O O O O La O Dy O O O La O La O O La La Dy", "tags": "01110010100100101010101110010100001011001011010001100111001001001101110112221122112222222111111122212222122211122111112121111222112112212122211111111111111111111111", "positions_angstrom": [[5.513, 0.102, 5.795], [9.768, 0.588, 10.073], [1.332, 8.847, 13.887], [6.557, 6.942, 10.419], [1.048, 9.253, 6.559], [4.401, 6.578, 8.683], [4.373, 3.437, 9.936], [0.268, 1.223, 5.754], [7.884, 1.653, 11.689], [9.171, 1.807, 7.74], [7.974, 6.078, 5.626], [3.982, 4.953, 17.034], [6.774, 4.021, 6.604], [9.333, 6.546, 8.368], [8.29, 9.81, 11.857], [2.059, 8.61, 8.872], [1.431, 6.241, 13.299], [5.366, 3.629, 8.686], [9.218, 6.66, 9.97], [2.837, 3.448, 9.246], [5.336, 7.543, 9.568], [8.251, 4.642, 6.404], [4.676, 4.494, 11.128], [3.7, 4.814, 18.738], [5.592, 2.986, 13.283], [6.03, 10.327, 8.809], [4.247, 4.987, 6.641], [5.981, 10.435, 12.977], [10.263, 1.562, 8.893], [2.762, 8.721, 10.328], [8.074, 7.434, 7.813], [4.642, 2.486, 6.387], [9.298, 1.867, 6.12], [9.106, 3.44, 5.682], [10.184, 1.196, 12.699], [2.879, 0.58, 6.294], [6.93, 0.292, 11.784], [2.041, 7.722, 12.992], [4.71, 0.629, 8.268], [7.489, 8.835, 5.699], [3.022, 10.27, 10.582], [4.408, 0.924, 6.678], [1.798, 8.032, 11.409], [3.266, 1.136, 11.371], [7.22, 0.104, 7.756], [4.892, 4.34, 12.792], [5.75, 8.758, 8.572], [9.016, 5.047, 7.794], [2.831, 7.26, 6.738], [4.457, 1.994, 10.697], [3.33, 0.92, 12.952], [1.318, 0.357, 6.674], [1.547, 7.996, 7.465], [1.577, 3.278, 10.303], [1.873, 1.946, 11.159], [1.29, 4.398, 11.468], [7.268, 7.373, 6.379], [4.265, 6.544, 7.061], [7.962, 4.672, 11.109], [5.257, 3.793, 7.073], [1.049, 0.831, 8.211], [7.994, 6.274, 11.028], [5.643, 7.14, 6.419], [7.098, 10.354, 6.144], [6.28, 0.086, 10.339], [4.262, 8.095, 10.657], [0.276, 7.023, 7.747], [9.237, 0.608, 11.583], [5.649, 5.606, 13.423], [0.188, 3.013, 9.517], [8.124, 0.929, 5.482], [1.777, 4.688, 13.04], [0.434, 2.332, 20.025], [0.414, 1.862, 24.087], [0.415, 7.117, 24.086], [5.668, 3.016, 24.509], [2.132, 10.065, 20.85], [8.825, 1.508, 16.013], [9.169, 8.267, 24.51], [9.166, 9.702, 22.982], [0.364, 0.353, 20.377], [9.257, 7.024, 19.799], [2.16, 8.265, 24.512], [7.414, 7.119, 24.091], [7.414, 0.613, 22.501], [3.914, 0.613, 22.499], [2.165, 4.452, 22.989], [5.665, 8.267, 24.518], [9.165, 5.825, 24.459], [5.693, 4.601, 20.826], [3.231, 10.437, 18.399], [5.689, 7.01, 20.011], [7.102, 9.372, 16.565], [1.762, 0.412, 17.193], [7.27, 0.125, 20.11], [0.49, 4.748, 18.889], [7.418, 3.339, 22.694], [3.915, 5.864, 22.504], [0.418, 5.856, 22.506], [2.966, 0.317, 15.552], [0.416, 3.33, 22.696], [3.914, 7.115, 24.09], [5.662, 0.575, 24.456], [2.164, 9.7, 22.98], [0.391, 1.527, 15.632], [0.415, 8.58, 22.687], [2.168, 5.823, 24.46], [5.666, 4.456, 22.985], [6.874, 0.95, 16.265], [3.999, 0.361, 20.173], [1.388, 8.911, 16.773], [5.664, 9.704, 22.986], [9.169, 4.454, 22.988], [7.402, 6.033, 20.329], [8.337, 3.001, 14.807], [9.928, 5.288, 16.221], [2.086, 3.388, 19.336], [7.992, 2.025, 19.798], [2.163, 3.012, 24.517], [5.142, 3.792, 16.907], [3.915, 3.338, 22.7], [8.948, 9.919, 15.991], [2.188, 4.695, 20.926], [3.937, 6.115, 20.393], [3.614, 2.332, 20.02], [9.164, 0.572, 24.454], [3.916, 8.587, 22.701], [0.414, 0.606, 22.502], [7.56, 4.72, 18.738], [9.156, 9.953, 20.85], [7.414, 5.866, 22.506], [9.161, 4.687, 20.897], [0.721, 3.799, 16.145], [9.165, 3.015, 24.514], [5.663, 5.825, 24.458], [0.14, 10.476, 18.446], [7.415, 1.869, 24.083], [0.486, 6.091, 20.407], [7.414, 8.587, 22.699], [2.164, 0.57, 24.453], [3.914, 1.865, 24.085], [9.252, 3.417, 19.292], [5.602, 9.774, 20.91], [5.533, 9.051, 15.354], [5.973, 7.816, 13.1], [4.56, 6.407, 16.719], [8.069, 6.898, 12.499], [2.19, 7.092, 20.04], [9.376, 2.913, 17.334], [3.304, 4.28, 13.291], [8.981, 3.6, 12.725], [7.56, 9.493, 18.509], [1.405, 0.479, 13.921], [7.843, 7.437, 16.541], [3.595, 7.725, 13.469], [2.511, 4.752, 16.339], [7.676, 5.182, 16.265], [1.805, 2.524, 17.552], [9.896, 8.256, 17.583], [5.692, 1.071, 19.191], [0.818, 3.816, 14.038], [5.039, 1.304, 14.726], [3.364, 8.221, 15.816], [5.67, 3.19, 19.081]]}, "structure_after_r2SCAN": {"cell_angstrom": [10.5, 10.5, 30.0], "elements": "O O O O O O Si O O O O Si O Si O O O O O O Si Si O O O Si O O Si Si O O Si O O O Si Si O O O Si O Si O Si O O O O O Si Si Si O O Si Si O Si O Si O Si O O O Si O O O Si O Hf Hf O O Hf O Hf Hf O O Hf O O Hf O O O O O Hf Hf Hf O O O O O O Hf O Hf O O O Hf O Hf O Hf Hf Hf O O Hf O O O O O O Hf O O O O O O O O Hf O O O Hf Hf O O Hf Hf O O La O O O O O La O Dy O O O La O La O O La La Dy", "tags": "01110010100100101010101110010100001011001011010001100111001001001101110112221122112222222111111122212222122211122111112121111222112112212122211111111111111111111111", "positions_angstrom": [[5.513, 0.102, 5.795], [9.741, 0.577, 10.048], [1.233, 8.93, 13.834], [6.515, 6.982, 10.432], [1.048, 9.253, 6.559], [4.401, 6.578, 8.683], [4.368, 3.453, 9.942], [0.268, 1.223, 5.754], [7.811, 1.684, 11.609], [9.171, 1.807, 7.74], [7.974, 6.078, 5.626], [3.702, 4.945, 17.004], [6.774, 4.021, 6.604], [9.333, 6.546, 8.368], [8.259, 9.854, 11.867], [2.059, 8.61, 8.872], [1.292, 6.312, 13.268], [5.366, 3.629, 8.686], [9.191, 6.685, 9.97], [2.837, 3.448, 9.246], [5.3, 7.57, 9.572], [8.251, 4.642, 6.404], [4.626, 4.524, 11.137], [3.391, 4.795, 18.694], [5.428, 3.02, 13.315], [6.03, 10.327, 8.809], [4.247, 4.987, 6.641], [5.966, 10.482, 13.002], [10.263, 1.562, 8.893], [2.728, 8.771, 10.326], [8.074, 7.434, 7.813], [4.642, 2.486, 6.387], [9.298, 1.867, 6.12], [9.106, 3.44, 5.682], [10.108, 1.294, 12.642], [2.879, 0.58, 6.294], [6.886, 0.315, 11.783], [1.934, 7.78, 12.964], [4.71, 0.629, 8.268], [7.489, 8.835, 5.699], [2.969, 10.329, 10.535], [4.408, 0.924, 6.678], [1.736, 8.091, 11.382], [3.25, 1.163, 11.369], [7.22, 0.104, 7.756], [4.781, 4.39, 12.81], [5.75, 8.758, 8.572], [9.016, 5.047, 7.794], [2.831, 7.26, 6.738], [4.458, 2.01, 10.707], [3.286, 0.869, 12.938], [1.318, 0.357, 6.674], [1.547, 7.996, 7.465], [1.57, 3.319, 10.303], [1.881, 2.028, 11.22], [1.26, 4.484, 11.41], [7.268, 7.373, 6.379], [4.265, 6.544, 7.061], [7.892, 4.715, 11.063], [5.257, 3.793, 7.073], [1.049, 0.831, 8.211], [7.952, 6.316, 11.017], [5.643, 7.14, 6.419], [7.098, 10.354, 6.144], [6.226, 0.04, 10.356], [4.222, 8.136, 10.652], [0.276, 7.023, 7.747], [9.18, 0.654, 11.543], [5.583, 5.627, 13.466], [0.189, 3.004, 9.523], [8.124, 0.929, 5.482], [1.66, 4.763, 13.005], [0.098, 2.335, 19.995], [0.07, 1.876, 24.059], [0.071, 7.13, 24.057], [5.323, 3.029, 24.481], [1.791, 10.082, 20.82], [8.617, 1.519, 15.96], [8.824, 8.28, 24.482], [8.821, 9.716, 22.953], [0.026, 0.36, 20.344], [8.932, 7.011, 19.756], [1.815, 8.278, 24.483], [7.07, 7.132, 24.062], [7.07, 0.626, 22.473], [3.57, 0.626, 22.471], [1.82, 4.465, 22.96], [5.321, 8.28, 24.49], [8.821, 5.838, 24.431], [5.352, 4.602, 20.796], [2.952, 10.396, 18.371], [5.358, 6.995, 19.967], [6.874, 9.405, 16.565], [1.509, 0.424, 17.168], [6.941, 0.139, 20.09], [0.162, 4.755, 18.857], [7.074, 3.352, 22.666], [3.57, 5.878, 22.475], [0.074, 5.869, 22.478], [2.763, 0.412, 15.556], [0.072, 3.343, 22.668], [3.57, 7.128, 24.062], [5.318, 0.588, 24.427], [1.819, 9.713, 22.952], [0.173, 1.561, 15.559], [0.07, 8.593, 22.659], [1.823, 5.836, 24.432], [5.322, 4.469, 22.956], [6.679, 0.98, 16.288], [3.672, 0.363, 20.152], [1.145, 8.943, 16.676], [5.32, 9.717, 22.958], [8.824, 4.467, 22.96], [7.08, 6.034, 20.292], [8.126, 3.015, 14.76], [9.661, 5.261, 16.135], [1.752, 3.388, 19.321], [7.662, 2.039, 19.754], [1.818, 3.025, 24.489], [4.864, 3.786, 16.871], [3.571, 3.351, 22.671], [8.723, 9.924, 15.972], [1.854, 4.693, 20.9], [3.616, 6.097, 20.361], [3.272, 2.324, 19.988], [8.819, 0.586, 24.426], [3.571, 8.6, 22.673], [0.07, 0.619, 22.474], [7.239, 4.719, 18.692], [8.821, 9.972, 20.828], [7.069, 5.879, 22.478], [8.818, 4.684, 20.869], [0.469, 3.788, 16.084], [8.821, 3.028, 24.486], [5.319, 5.838, 24.43], [-0.116, 10.458, 18.412], [7.071, 1.882, 24.055], [0.157, 6.091, 20.379], [7.07, 8.6, 22.671], [1.819, 0.583, 24.424], [3.569, 1.878, 24.056], [8.923, 3.427, 19.25], [5.272, 9.778, 20.884], [5.32, 9.123, 15.334], [5.886, 7.843, 13.102], [4.277, 6.405, 16.703], [8.005, 6.918, 12.498], [1.863, 7.071, 19.999], [9.123, 2.895, 17.304], [3.192, 4.395, 13.288], [8.861, 3.648, 12.704], [7.256, 9.489, 18.506], [1.304, 0.557, 13.87], [7.593, 7.46, 16.449], [3.484, 7.751, 13.452], [2.246, 4.731, 16.291], [7.384, 5.195, 16.195], [1.509, 2.527, 17.537], [9.674, 8.229, 17.48], [5.364, 1.082, 19.183], [0.679, 3.868, 13.965], [4.882, 1.321, 14.742], [3.176, 8.27, 15.79], [5.352, 3.201, 19.041]]}, "notes_on_the_results": {"known_limit": "Where our DFT code holds a lanthanide's 4f shell in the core, it uses pslibrary's PAW files with an added f projector. That projector was set by agreement with VASP, so a repeat in VASP isn't wholly independent. "}, "run_times": ["melt and quench of 2 cells with the learned potential PET-MAD, 64 runs (164 atoms): 2,838 to 6,521 s each on 4 vCPUs (AMD EPYC, Intel Xeon).", "r²SCAN relaxation in our DFT code, 127 runs (164 atoms): 148 to 838 s each on 16 vCPUs (AMD EPYC, Intel Xeon).", "HSE06 single point in our DFT code, 4 runs (164 atoms): 502 to 893 s each on 16 vCPUs (AMD EPYC, Intel Xeon)."]}